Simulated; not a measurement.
{"formula": "Sr2YWO6", "space_group": "P2_1/c", "property": "magnetic ground state among collinear orders", "method": {"name": "r²SCAN+U (U = 3 eV on W)", "program": "dft", "known_error": "On oxides and halides with a U in our tests, it told rightly whether a magnet has a net moment or is an antiferromagnet in 158 of 184, missed measured ordered moments by 0.3 μB on average, and gave an order to 10 of 11 that really have none."}, "notes": ["The moments are spins alone, and a site's is that within a sphere whose radius is about 0.4 of its atom's shortest bond. That holds only a third to three quarters of a 4d or 5d ion's spin.", "The values with spin–orbit coupling rest on a further run, with no atom moved and the spins started along c. All the others leave it out.", "The gap in r²SCAN+U may be too narrow, but a U on Mo or W can also open a gap in a crystal that is really a metal.", "The magnetic orders were compared without spin–orbit coupling, which is strong on W, and can change which is lowest.", "A U can give moments to a compound with one d electron that really has none, as it does the metal SrVO₃, and VO₂, whose ions really pair."], "caution": "Some of these results are doubtful; see the notes after them.", "values": {"magnetic_order": "ferromagnetic", "kind_of_order_is_decided_in_this_method": false, "net_moment_μB_per_formula_unit": 1.0, "magnetisation_T": 0.083, "site_moments_μB": {"W": 0.44}, "with_spin_orbit": {"sizes_of_spin_moments_μB": {"W": 0.43}, "net_spin_moment_μB_per_formula_unit": 0.97}, "without_it_on_the_same_k_points": {"sizes_of_spin_moments_μB": {"W": 0.44}, "net_spin_moment_μB_per_formula_unit": 1.0}, "list_of_orders": [{"order": "parallel spins", "energy_meV_per_magnetic_atom": 0}, {"order": "spins opposed in all of the W–W pairs at 5.79 Å, none at 5.81 Å and none at 5.83 Å", "energy_meV_per_magnetic_atom": 0.3}, {"order": "spins opposed in none of the W–W pairs at 5.79 Å, 1/4 at 5.81 Å and half at 5.83 Å", "energy_meV_per_magnetic_atom": 0.3}, {"order": "spins opposed in all of the W–W pairs at 5.79 Å, all at 5.81 Å and none at 5.83 Å", "energy_meV_per_magnetic_atom": 0.8}]}, "structure": {"cell": {"a": 5.788, "b": 5.833, "c": 10.154, "beta": 125.4}, "sites": [["Sr", "4e", 0.2477, 0.038, 0.7524], ["Y", "2a", 0, 0, 0], ["W", "2d", 0.5, 0, 0.5], ["O", "4e", 0.1936, 0.1875, 0.4654], ["O", "4e", 0.2646, 0.7192, 0.4583], ["O", "4e", 0.3391, 0.0189, 0.2639]], "relaxed_in": "r²SCAN+U (U = 3 eV on W)", "starting_structure": "a calculated one from the Alexandria database"}, "ground_state": {"method": "r²SCAN+U", "program": "dft", "energy_above_hull_meV_per_atom": 14}, "notes_on_the_results": {"notes": ["By their coarse meshes of k-points, the list's energies can be several meV off.", "The lowest calculated mixture of competing phases rests on the fitted energy of W, with which that metal's compounds are usually off by 0.1 eV for each of its atoms, and seldom by over 0.3. Alloys and other metal-rich compounds of W are left out in r²SCAN+U, and one of them might lower the mixture.", "The magnetic order is undecided, since the lowest states are too close to rank with confidence. One of them has opposed spins and no net moment, and the values are for another.", "This is the lowest state found from ten collinear starts. The list's distances and energies, per W, are from rougher runs with fewer k-points, on the structure relaxed from parallel spins. With the full k-points, and relaxed only where that promised a gain, the best other state lies 0.2 meV per W higher. The gap depends on the order: in r²SCAN+U and on the same k-points, another state, with opposed spins and no net moment, has a gap that is 0.26 eV wider. The list leaves out further states, from +1.5 up.", "The electrons with a U may settle in several states, and this is the lowest that a search found in this cell."]}}